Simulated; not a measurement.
{"formula": "Sc6FeRh5", "space_group": "Immm", "property": "altermagnetism and spin splitting", "method": {"name": "r²SCAN", "program": "dft", "known_error": "Its classing of a given order agreed with a second analysis for all 137 antiferromagnets in our tests, so it is as sure as the calculated order and structure."}, "notes": ["The remaining notes are on the crystal's structure and ground state.", "r²SCAN puts the magnetic metals Cr, Fe and Co too low in energy beside many of their compounds, so one that has been made can seem unstable, most of all where that element is among its competing phases.", "r²SCAN can give a metal moments that are too large, or that the real one lacks, and can choose the wrong order."], "values": {"is_altermagnet": false, "largest_spin_moment_within_a_sphere_μB": 1.07}, "structure": {"cell": {"a": 4.516, "b": 6.397, "c": 13.543}, "sites": [["Sc", "4g", 0, 0.2452, 0], ["Sc", "8l", 0, 0.2525, 0.3357], ["Fe", "2b", 0, 0.5, 0.5], ["Rh", "2c", 0.5, 0.5, 0], ["Rh", "4i", 0, 0, 0.1672], ["Rh", "4j", 0.5, 0, 0.3329]], "relaxed_in": "r²SCAN", "starting_structure": "a calculated one from the Alexandria database"}, "ground_state": {"method": "r²SCAN", "program": "dft", "energy_above_hull_meV_per_atom": 47, "magnetic_order": "antiferromagnetic"}, "notes_on_the_results": {"notes": ["In the calculated order, spins are opposed in all of the Fe–Fe pairs at 4.52 Å and in all at 6.40 Å. The real crystal's pattern can be another.", "It isn't an altermagnet, since a translation takes one spin's atoms to the other's, which makes the two spins' bands the same at every k-point. None of the orders that were searched is one."]}}